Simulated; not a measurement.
{"formula": "Nb2O2F3", "space_group": "C2/c", "property": "surface energy and band edges", "of": {"face": "(1 0 0)", "termination": "half a plane of F, with F at 1.25 Å and Nb at 1.95 Å beneath it as cut"}, "method": {"name": "r²SCAN on a slab, with HSE06 for the band edges that are marked so", "program": "dft", "known_error": "Magnets with a gap are untested, and on ten faces of other crystals ionisation energies were on average 0.8 eV too low in r²SCAN and 0.4 eV off in HSE06, and up to 1.7 and 1.1 too low."}, "notes": ["The slab was started in the crystal's magnetic order, and no other was tried at the face.", "The cut leaves half of one plane on each side, and a face that ends in a whole plane can have very different values.", "The cut breaks 6.7 Nb–F (2.10 Å) bonds per nm², for the two new faces together.", "The slab's atoms weren't shaken in DFT, so any distortion that orders the orbitals at the face may have been missed. In our tests with a U on six faces whose ions have a choice of orbitals, shaking lowered two surface energies, by 12 and 23%.", "The slab is bare and stoichiometric. A learned potential (PET-OMat) chose its cut and starting positions, from which r²SCAN relaxed it, with its middle held. A reconstruction may have been missed.", "The remaining notes are on the crystal's structure and ground state.", "r²SCAN can choose the wrong magnetic order, or give one to a crystal that really has none."], "caution": "The crystal's structure or ground state is in some doubt; see the notes after the results.", "structure": {"cell": {"a": 12.983, "b": 5.188, "c": 5.721, "beta": 110.3}, "sites": [["Nb", "8f", 0.1599, 0.2453, 0.3134], ["O", "8f", 0.2008, 0.0409, 0.6402], ["F", "4e", 0, 0.1087, 0.25], ["F", "8f", 0.103, 0.4501, 0.9707]], "relaxed_in": "r²SCAN", "starting_structure": "a measured one from the Crystallography Open Database", "slab": {"atoms": 112, "thickness_A": 24.4, "surface_cell": {"a": 5.72, "b": 10.38, "gamma": 90.0}}}, "values": {"surface_energy_J_per_m2": 0.73, "ionisation_energy_eV": 5.62, "electron_affinity_eV": 5.31, "ionisation_energy_hse06_eV": 6.01, "electron_affinity_hse06_eV": 4.99, "gap_at_face_eV": 0.31, "tensile_surface_stress_averaged_over_directions_N_per_m": 0.2, "outer_atoms_move_out_from_slab_middle_A": {"F": -0.15}}, "ground_state": {"method": "r²SCAN", "program": "dft", "energy_above_hull_meV_per_atom": 0, "magnetic_order": "antiferromagnetic", "kind_of_order_is_decided_in_this_method": false}, "notes_on_the_results": {"notes": ["The remaining notes are on the crystal's structure and ground state.", "The magnetic order is undecided, since the lowest states are too close to rank with confidence.", "The gap depends on the order: in r²SCAN and on the same k-points, another state, with a net moment of 1.0 μB per formula unit, has a gap that is 0.07 eV narrower.", "In r²SCAN, a gap as narrow as this crystal's is often half the real one, or less."]}, "run_times": {"this_property": ["The learned potential PET-OMat, first guess at the structure, which DFT may not use (28 atoms): 8 s on 4 vCPUs (Intel Xeon).", "The learned potential PET-OMat, screening and relaxations of candidate slabs, 4 runs: from 69 s (at most 96 atoms, 1 face) to 10 min (at most 200 atoms, 7 faces) on 16 vCPUs, summing to 18 min.", "r²SCAN relaxation in a fixed cell, 8 runs (spin-polarised, cell with vacuum): from 90 s (56 atoms, 10 k-points, 8 steps) to 5.9 min (84 atoms, 21 k-points, 6 steps) on 16 vCPUs (AMD EPYC), summing to 26 min.", "r²SCAN relaxation in a fixed cell (140 atoms, 21 k-points, spin-polarised, cell with vacuum, 6 steps): 7.8 min on 32 vCPUs (AMD EPYC).", "r²SCAN single point, 13 runs: from 13 s (28 atoms, 126 k-points) to 7.1 min (84 atoms, 55 k-points, spin-polarised, cell with vacuum) on 16 vCPUs (AMD EPYC), summing to 23 min.", "r²SCAN single point (140 atoms, 50 k-points, spin-polarised, cell with vacuum): 15 min on 32 vCPUs (Intel Xeon).", "r²SCAN single point with band energies, 4 runs (spin-polarised): from 10 s (28 atoms, 24 k-points, bands at 1 k-point) to 5.7 min (84 atoms, 55 k-points, bands at 22 k-points, cell with vacuum) on 16 vCPUs (AMD EPYC), summing to 12 min.", "HSE06 single point with band energies (28 atoms, 24 k-points, bands at 4 k-points, spin-polarised): 75 s on 16 vCPUs (AMD EPYC).", "HSE06 single point, 2 runs (56 atoms, cell with vacuum): 48 min (6 k-points, spin-polarised) and 2.8 h (8 k-points) on 16 vCPUs (AMD EPYC).", "HSE06 single point, unfinished (84 atoms, 8 k-points, spin-polarised, cell with vacuum): 5.3 h on 32 vCPUs (AMD EPYC).", "Together these used 260 vCPU-hours.", "These runs were for 3 cuts of its faces together."]}}